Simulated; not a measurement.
{"formula": "MnFeRu4Ga2", "space_group": "P4/mmm", "property": "a calculation that gave no result", "of": {"calculation": "magnetocrystalline anisotropy", "settings": {"functional": "r2SCAN", "self-consistent": false}}, "method": {"name": "magnetocrystalline anisotropy, for the crystal as relaxed in r²SCAN", "program": "dft"}, "notes": ["The remaining notes are on the crystal's structure and ground state.", "r²SCAN puts the magnetic metals Cr, Fe and Co too low in energy beside many of their compounds, so one that has been made can seem unstable, most of all where that element is among its competing phases.", "r²SCAN can give a metal moments that are too large, or that the real one lacks, and can choose the wrong order."], "structure": {"cell": {"a": 4.213, "c": 5.953}, "sites": [["Mn", "1a", 0, 0, 0], ["Fe", "1d", 0.5, 0.5, 0.5], ["Ru", "4i", 0, 0.5, 0.2503], ["Ga", "1b", 0, 0, 0.5], ["Ga", "1c", 0.5, 0.5, 0]], "relaxed_in": "r²SCAN", "starting_structure": "a calculated one from the Open Quantum Materials Database"}, "ground_state": {"method": "r²SCAN", "program": "dft", "energy_above_hull_meV_per_atom": 1, "magnetic_order": "antiferromagnetic"}, "notes_on_the_results": {"notes": ["The anisotropy is not settled, since the spins' response to spin–orbit coupling comes out unstable. An unstable response may be the method's fault, or the calculated collinear order may be no minimum."]}, "run_times": {"this_calculation": ["r²SCAN single point with force-theorem magnetic anisotropy, stopped by an error, 3 runs (16 atoms, 225 k-points, spin-polarised): 78 s to 2.5 min each on 16 vCPUs (AMD EPYC), summing to 5.1 min."]}}